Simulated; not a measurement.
{"formula": "NbNi7As2", "space_group": "I4/mmm", "property": "plasma frequency and Fermi velocity", "method": {"name": "r²SCAN", "program": "The DFT code and BoltzTraP2 26.3.1", "known_error": "In our tests on 28 metals, its plasma frequencies missed the measured ones by 13% in the median and were mostly too high, most of all in the magnets Fe and FeSn, at 1.7 and 2.6 times the measured."}, "notes": ["BoltzTraP2 interpolated the bands from 975 irreducible k-points. The sums over the Fermi surface are at 300 K, without spin–orbit coupling. The plasma frequency is Drude's, unscreened. All electrons are taken to have one mean free path λ, which isn't calculated. Correlations that make electrons heavier are left out.", "These are the figures of the magnetic order that is given, and can change much with that order."], "caution": "The crystal's structure or ground state is in some doubt; see the notes after the results.", "values": {"plasma_frequency_eV": 2.76, "rms_fermi_velocity_1e5_m_per_s": 3.0, "resistivity_times_mean_free_path_1e-16_ohm_m2": 23.2, "lowest_plasma_frequency_eV": 1.87, "highest_plasma_frequency_eV": 3.1, "resistivity_times_mean_free_path_along_best_axis_1e-16_ohm_m2": 18.0, "resistivity_times_mean_free_path_along_worst_axis_1e-16_ohm_m2": 54.1, "spin_polarisation_of_current_percent": 21}, "structure": {"cell": {"a": 3.673, "c": 19.015}, "sites": [["Nb", "2a", 0, 0, 0], ["Ni", "2b", 0, 0, 0.5], ["Ni", "4d", 0, 0.5, 0.25], ["Ni", "8g", 0, 0.5, 0.0945], ["As", "4e", 0, 0, 0.3263]], "relaxed_in": "r²SCAN", "starting_structure": "a calculated one from the Alexandria database"}, "ground_state": {"method": "r²SCAN", "program": "dft", "energy_above_hull_meV_per_atom": 54, "magnetic_order": "ferromagnetic"}, "notes_on_the_results": {"notes": ["The plasma frequency is 3.10 eV in the ab plane and 1.87 along c, with a root mean square of 2.76.", "The resistivity times λ is 18.0 × 10⁻¹⁶ Ω m² in the ab plane and 54.1 along c, with a harmonic mean of 23.2.", "The mean plasma frequency is 2.14 eV for the majority spin and 1.73 eV for the minority spin, which add in squares. In these sums the two spins have 0.27 and 0.14 states per eV and atom, with root-mean-square velocities of 2.87 and 3.25 × 10⁵ m/s. With one relaxation time, the current's spin polarisation is 21%, in favour of the majority spin.", "The remaining notes are on the crystal's structure and ground state.", "DFT often gives a metal weak moments that the real one lacks, so this one's may not be real."]}, "run_times": {"this_property": ["r²SCAN single point with band energies, 9 runs (10 atoms, 784 k-points, spin-polarised): from 13 s (bands at 157 k-points) to 57 s (bands at 320 k-points) on 16 vCPUs, summing to 3.8 min.", "BoltzTraP2, band interpolation and Boltzmann transport, 4 runs (10 atoms): from 5 s (16 bands, 72 irreducible k-points) to 12 s (17 bands, 975 irreducible k-points) on 4 vCPUs (AMD EPYC), summing to 31 s.", "Together these used 63 vCPU-minutes."]}}